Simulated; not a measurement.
{"formula": "Li5AuO4", "space_group": "C2/m", "property": "effective masses", "method": {"name": "r²SCAN without spin–orbit coupling or phonons, as the bare bands' conductivity masses, averaged over each edge's carriers at 300 K", "program": "The DFT code and BoltzTraP2 26.3.1", "known_error": "We have no test on the edges of a gap that may lie between d levels, whose masses depend strongly on the functional."}, "notes": ["A carrier's mass is the harmonic mean over directions.", "The distance to the next band is the least at one k-point, among the states within 0.1 eV of the edge.", "Spin–orbit coupling on its heavy atoms can change the masses markedly.", "Coordinates of k are in the reciprocal axes of the conventional cell.", "The remaining notes are on the crystal's structure and ground state.", "In our tests on compounds of Rh, Ir, Pd, Pt or Au with oxygen or a halogen, the gap in r²SCAN was typically 30 to 50% narrower than HSE06's, which may itself be too wide."], "structure": {"cell": {"a": 4.69, "b": 9.443, "c": 4.686, "beta": 102.51}, "sites": [["Li", "2a", 0, 0, 0], ["Li", "4g", 0, 0.2806, 0], ["Li", "4h", 0, 0.2092, 0.5], ["Au", "2d", 0, 0.5, 0.5], ["O", "8j", 0.2442, 0.3526, 0.7498]], "relaxed_in": "r²SCAN", "starting_structure": "a calculated one from the Materials Project"}, "values": {"electron_mass_mₑ": 1.2, "electron_masses_by_direction_mₑ": {"at 4° from [101]": 0.72, "along b": 1.1, "at 4° from [10−1]": 7.1}, "electron_density_of_states_mass_mₑ": 1.7, "effective_density_of_conduction_states_at_300_K_per_cm3": 5.5e+19, "conduction_bottom_at": "zone-boundary point k = (0, 1, 0.5)", "distance_to_the_next_conduction_band_eV": 2.57, "hole_mass_mₑ": 2.8, "hole_masses_by_direction_mₑ": {"at 6° from [101]": 1.7, "along b": 3.4, "at 6° from [10−1]": 6.1}, "hole_density_of_states_mass_mₑ": 3.0, "effective_density_of_valence_states_at_300_K_per_cm3": 1.3e+20, "valence_top_at": "zone-boundary point k = (0, 1, 0.5)", "distance_to_the_next_valence_band_eV": 0.25}, "ground_state": {"method": "r²SCAN", "program": "dft", "energy_above_hull_meV_per_atom": 0, "magnetic_order": "none"}, "run_times": {"this_property": ["r²SCAN single point with band energies (10 atoms, 96 k-points, bands at 159 k-points): 17 s on 4 vCPUs (Intel Xeon).", "r²SCAN single point with band energies, 4 runs (10 atoms, 96 k-points): from 3 s (bands at 320 k-points) to 5 s (bands at 253 k-points) on 16 vCPUs, summing to 17 s.", "BoltzTraP2, band interpolation and Boltzmann transport (10 atoms, 3 bands, 659 irreducible k-points): 9 s on 4 vCPUs (Intel Xeon).", "Together these used 6.3 vCPU-minutes."]}}